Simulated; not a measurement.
{"formula": "Ca9Ga10Nb2Si6O42", "space_group": "P1", "property": "electric field gradients and quadrupole couplings", "method": {"name": "r²SCAN", "program": "dft", "known_error": "In our tests on 74 crystals, none a known magnet or with a U, 83 quadrupole couplings lay typically 10% from the measured ones, but small ones can be far off, and in four salts with nearly degenerate d orbitals Fe's Mössbauer splittings were mostly 1.6 to 3 times too large."}, "notes": ["The gradients are for atoms at rest. Vzz is the tensor's principal value of largest size. A coupling is the size of eQVzz/h, for the isotope's tabulated quadrupole moment Q (Stone, IAEA, INDC(NDS)-0833, 2021). A site's number counts its element's sites in the structure's order.", "The gradients are those of the magnetic state, whose order, uneven filling of the orbitals or slight distortion can give a site a gradient or an asymmetry that the structure's symmetry forbids. Where it makes a site's atoms differ, the largest is given. An NQR line leaves out the hyperfine field of that order, which would split it.", "The remaining notes are on the crystal's structure and ground state.", "Where the moments lie on non-metals, the gap in r²SCAN can be far narrower than a hybrid functional's.", "r²SCAN can choose the wrong magnetic order, or give one to a crystal that really has none."], "caution": "Some of these results are doubtful; see the notes after them.", "values": {"sites": {"Ca1": {"Vzz_1e21_V_per_m2": -1.6, "asymmetry": 0.99, "isotope": "43Ca", "quadrupole_coupling_size_MHz": 1.58, "highest_NQR_line_MHz": 0.304}, "Ca2": {"Vzz_1e21_V_per_m2": -1.75, "asymmetry": 0.68, "isotope": "43Ca", "quadrupole_coupling_size_MHz": 1.73, "highest_NQR_line_MHz": 0.352}, "Ca3": {"Vzz_1e21_V_per_m2": 2.31, "asymmetry": 0.78, "isotope": "43Ca", "quadrupole_coupling_size_MHz": 2.28, "highest_NQR_line_MHz": 0.458}, "Ca4": {"Vzz_1e21_V_per_m2": -1.63, "asymmetry": 0.97, "isotope": "43Ca", "quadrupole_coupling_size_MHz": 1.61, "highest_NQR_line_MHz": 0.311}, "Ca5": {"Vzz_1e21_V_per_m2": -2.6, "asymmetry": 0.53, "isotope": "43Ca", "quadrupole_coupling_size_MHz": 2.57, "highest_NQR_line_MHz": 0.534}, "Ca6": {"Vzz_1e21_V_per_m2": -1.31, "asymmetry": 0.74, "isotope": "43Ca", "quadrupole_coupling_size_MHz": 1.29, "highest_NQR_line_MHz": 0.26}, "Ca7": {"Vzz_1e21_V_per_m2": 2.73, "asymmetry": 0.5, "isotope": "43Ca", "quadrupole_coupling_size_MHz": 2.69, "highest_NQR_line_MHz": 0.562}, "Ca8": {"Vzz_1e21_V_per_m2": 2.84, "asymmetry": 0.65, "isotope": "43Ca", "quadrupole_coupling_size_MHz": 2.8, "highest_NQR_line_MHz": 0.573}, "Ca9": {"Vzz_1e21_V_per_m2": -2.24, "asymmetry": 0.68, "isotope": "43Ca", "quadrupole_coupling_size_MHz": 2.21, "highest_NQR_line_MHz": 0.45}, "Ga1": {"Vzz_1e21_V_per_m2": 4.06, "asymmetry": 0.19, "Vzz_axis": "towards a neighbouring O", "isotope": "69Ga", "quadrupole_coupling_size_MHz": 16.8, "highest_NQR_line_MHz": 8.43}, "Ga2": {"Vzz_1e21_V_per_m2": -7.77, "asymmetry": 0.49, "Vzz_axis": "towards a neighbouring O", "isotope": "69Ga", "quadrupole_coupling_size_MHz": 32.1, "highest_NQR_line_MHz": 16.7}, "Ga3": {"Vzz_1e21_V_per_m2": 3.47, "asymmetry": 0.87, "Vzz_axis": "at 82° to its shortest bond (to O)", "isotope": "69Ga", "quadrupole_coupling_size_MHz": 14.3, "highest_NQR_line_MHz": 8.02}, "Ga4": {"Vzz_1e21_V_per_m2": -4.32, "asymmetry": 0.8, "Vzz_axis": "at 18° to its shortest bond (to O)", "isotope": "69Ga", "quadrupole_coupling_size_MHz": 17.9, "highest_NQR_line_MHz": 9.84}, "Ga5": {"Vzz_1e21_V_per_m2": -7.61, "asymmetry": 0.2, "Vzz_axis": "at 17° to its shortest bond (to O)", "isotope": "69Ga", "quadrupole_coupling_size_MHz": 31.5, "highest_NQR_line_MHz": 15.8}, "Ga6": {"Vzz_1e21_V_per_m2": -5.72, "asymmetry": 0.29, "Vzz_axis": "at 20° to its shortest bond (to O)", "isotope": "69Ga", "quadrupole_coupling_size_MHz": 23.6, "highest_NQR_line_MHz": 12.0}, "Ga7": {"Vzz_1e21_V_per_m2": -5.27, "asymmetry": 0.42, "Vzz_axis": "at 23° to its shortest bond (to O)", "isotope": "69Ga", "quadrupole_coupling_size_MHz": 21.8, "highest_NQR_line_MHz": 11.2}, "Ga8": {"Vzz_1e21_V_per_m2": -5.32, "asymmetry": 0.43, "Vzz_axis": "at 20° to its shortest bond (to O)", "isotope": "69Ga", "quadrupole_coupling_size_MHz": 22.0, "highest_NQR_line_MHz": 11.3}, "Ga9": {"Vzz_1e21_V_per_m2": -8.43, "asymmetry": 0.46, "Vzz_axis": "towards a neighbouring O", "isotope": "69Ga", "quadrupole_coupling_size_MHz": 34.8, "highest_NQR_line_MHz": 18.0}, "Ga10": {"Vzz_1e21_V_per_m2": -7.96, "asymmetry": 0.47, "Vzz_axis": "towards a neighbouring O", "isotope": "69Ga", "quadrupole_coupling_size_MHz": 32.9, "highest_NQR_line_MHz": 17.0}, "Nb1": {"Vzz_1e21_V_per_m2": -4.88, "asymmetry": 0.54, "isotope": "93Nb", "quadrupole_coupling_size_MHz": 37.7, "highest_NQR_line_MHz": 6.14}, "Nb2": {"Vzz_1e21_V_per_m2": -3.74, "asymmetry": 0.17, "isotope": "93Nb", "quadrupole_coupling_size_MHz": 28.9, "highest_NQR_line_MHz": 4.81}, "Si1": {"Vzz_1e21_V_per_m2": -2.88, "asymmetry": 0.31}, "Si2": {"Vzz_1e21_V_per_m2": -2.6, "asymmetry": 0.11}, "Si3": {"Vzz_1e21_V_per_m2": -2.78, "asymmetry": 0.19}, "Si4": {"Vzz_1e21_V_per_m2": -2.52, "asymmetry": 0.16}, "Si5": {"Vzz_1e21_V_per_m2": -2.75, "asymmetry": 0.29}, "Si6": {"Vzz_1e21_V_per_m2": -1.44, "asymmetry": 0.93}, "O1": {"Vzz_1e21_V_per_m2": 6.26, "asymmetry": 0.61, "isotope": "17O", "quadrupole_coupling_size_MHz": 3.87, "highest_NQR_line_MHz": 1.09}, "O2": {"Vzz_1e21_V_per_m2": 6.2, "asymmetry": 0.69, "isotope": "17O", "quadrupole_coupling_size_MHz": 3.84, "highest_NQR_line_MHz": 1.07}, "O3": {"Vzz_1e21_V_per_m2": 5.1, "asymmetry": 0.4, "isotope": "17O", "quadrupole_coupling_size_MHz": 3.16, "highest_NQR_line_MHz": 0.92}, "O4": {"Vzz_1e21_V_per_m2": 5.27, "asymmetry": 0.84, "isotope": "17O", "quadrupole_coupling_size_MHz": 3.26, "highest_NQR_line_MHz": 0.886}, "O5": {"Vzz_1e21_V_per_m2": 3.84, "asymmetry": 0.07, "isotope": "17O", "quadrupole_coupling_size_MHz": 2.37, "highest_NQR_line_MHz": 0.712}, "O6": {"Vzz_1e21_V_per_m2": 6.0, "asymmetry": 0.62, "isotope": "17O", "quadrupole_coupling_size_MHz": 3.71, "highest_NQR_line_MHz": 1.05}, "O7": {"Vzz_1e21_V_per_m2": 12.5, "asymmetry": 0.61, "isotope": "17O", "quadrupole_coupling_size_MHz": 7.75, "highest_NQR_line_MHz": 2.19}, "O8": {"Vzz_1e21_V_per_m2": 5.86, "asymmetry": 0.8, "isotope": "17O", "quadrupole_coupling_size_MHz": 3.62, "highest_NQR_line_MHz": 0.991}, "O9": {"Vzz_1e21_V_per_m2": 5.0, "asymmetry": 0.77, "isotope": "17O", "quadrupole_coupling_size_MHz": 3.09, "highest_NQR_line_MHz": 0.85}, "O10": {"Vzz_1e21_V_per_m2": 5.97, "asymmetry": 0.75, "isotope": "17O", "quadrupole_coupling_size_MHz": 3.69, "highest_NQR_line_MHz": 1.02}, "O11": {"Vzz_1e21_V_per_m2": 5.27, "asymmetry": 0.89, "isotope": "17O", "quadrupole_coupling_size_MHz": 3.26, "highest_NQR_line_MHz": 0.878}, "O12": {"Vzz_1e21_V_per_m2": 3.28, "asymmetry": 0.3, "isotope": "17O", "quadrupole_coupling_size_MHz": 2.03, "highest_NQR_line_MHz": 0.598}, "O13": {"Vzz_1e21_V_per_m2": -8.86, "asymmetry": 0.77, "isotope": "17O", "quadrupole_coupling_size_MHz": 5.48, "highest_NQR_line_MHz": 1.51}, "O14": {"Vzz_1e21_V_per_m2": 5.11, "asymmetry": 0.2, "isotope": "17O", "quadrupole_coupling_size_MHz": 3.16, "highest_NQR_line_MHz": 0.941}, "O15": {"Vzz_1e21_V_per_m2": 6.3, "asymmetry": 0.64, "isotope": "17O", "quadrupole_coupling_size_MHz": 3.9, "highest_NQR_line_MHz": 1.09}, "O16": {"Vzz_1e21_V_per_m2": 6.17, "asymmetry": 0.72, "isotope": "17O", "quadrupole_coupling_size_MHz": 3.82, "highest_NQR_line_MHz": 1.06}, "O17": {"Vzz_1e21_V_per_m2": 16.2, "asymmetry": 0.62, "isotope": "17O", "quadrupole_coupling_size_MHz": 10.0, "highest_NQR_line_MHz": 2.83}, "O18": {"Vzz_1e21_V_per_m2": 5.29, "asymmetry": 0.78, "isotope": "17O", "quadrupole_coupling_size_MHz": 3.27, "highest_NQR_line_MHz": 0.898}, "O19": {"Vzz_1e21_V_per_m2": 3.82, "asymmetry": 0.12, "isotope": "17O", "quadrupole_coupling_size_MHz": 2.36, "highest_NQR_line_MHz": 0.706}, "O20": {"Vzz_1e21_V_per_m2": 5.57, "asymmetry": 0.25, "isotope": "17O", "quadrupole_coupling_size_MHz": 3.45, "highest_NQR_line_MHz": 1.02}, "O21": {"Vzz_1e21_V_per_m2": 5.33, "asymmetry": 0.32, "isotope": "17O", "quadrupole_coupling_size_MHz": 3.3, "highest_NQR_line_MHz": 0.971}, "O22": {"Vzz_1e21_V_per_m2": 6.02, "asymmetry": 0.78, "isotope": "17O", "quadrupole_coupling_size_MHz": 3.73, "highest_NQR_line_MHz": 1.02}, "O23": {"Vzz_1e21_V_per_m2": 5.02, "asymmetry": 0.73, "isotope": "17O", "quadrupole_coupling_size_MHz": 3.11, "highest_NQR_line_MHz": 0.859}, "O24": {"Vzz_1e21_V_per_m2": 4.93, "asymmetry": 0.31, "isotope": "17O", "quadrupole_coupling_size_MHz": 3.05, "highest_NQR_line_MHz": 0.899}, "O25": {"Vzz_1e21_V_per_m2": -5.58, "asymmetry": 0.83, "isotope": "17O", "quadrupole_coupling_size_MHz": 3.45, "highest_NQR_line_MHz": 0.939}, "O26": {"Vzz_1e21_V_per_m2": 4.92, "asymmetry": 0.88, "isotope": "17O", "quadrupole_coupling_size_MHz": 3.05, "highest_NQR_line_MHz": 0.821}, "O27": {"Vzz_1e21_V_per_m2": 5.41, "asymmetry": 0.28, "isotope": "17O", "quadrupole_coupling_size_MHz": 3.35, "highest_NQR_line_MHz": 0.99}, "O28": {"Vzz_1e21_V_per_m2": 5.53, "asymmetry": 0.24, "isotope": "17O", "quadrupole_coupling_size_MHz": 3.42, "highest_NQR_line_MHz": 1.02}, "O29": {"Vzz_1e21_V_per_m2": 6.33, "asymmetry": 0.72, "isotope": "17O", "quadrupole_coupling_size_MHz": 3.92, "highest_NQR_line_MHz": 1.09}, "O30": {"Vzz_1e21_V_per_m2": 5.43, "asymmetry": 0.72, "isotope": "17O", "quadrupole_coupling_size_MHz": 3.36, "highest_NQR_line_MHz": 0.93}, "O31": {"Vzz_1e21_V_per_m2": 5.71, "asymmetry": 0.29, "isotope": "17O", "quadrupole_coupling_size_MHz": 3.53, "highest_NQR_line_MHz": 1.04}, "O32": {"Vzz_1e21_V_per_m2": 5.06, "asymmetry": 0.69, "isotope": "17O", "quadrupole_coupling_size_MHz": 3.13, "highest_NQR_line_MHz": 0.872}, "O33": {"Vzz_1e21_V_per_m2": 3.87, "asymmetry": 0.0, "isotope": "17O", "quadrupole_coupling_size_MHz": 2.4, "highest_NQR_line_MHz": 0.719}, "O34": {"Vzz_1e21_V_per_m2": 5.62, "asymmetry": 0.2, "isotope": "17O", "quadrupole_coupling_size_MHz": 3.48, "highest_NQR_line_MHz": 1.03}, "O35": {"Vzz_1e21_V_per_m2": 5.12, "asymmetry": 0.37, "isotope": "17O", "quadrupole_coupling_size_MHz": 3.17, "highest_NQR_line_MHz": 0.927}, "O36": {"Vzz_1e21_V_per_m2": 6.24, "asymmetry": 0.66, "isotope": "17O", "quadrupole_coupling_size_MHz": 3.87, "highest_NQR_line_MHz": 1.08}, "O37": {"Vzz_1e21_V_per_m2": 5.69, "asymmetry": 0.19, "isotope": "17O", "quadrupole_coupling_size_MHz": 3.52, "highest_NQR_line_MHz": 1.05}, "O38": {"Vzz_1e21_V_per_m2": 5.24, "asymmetry": 0.75, "isotope": "17O", "quadrupole_coupling_size_MHz": 3.24, "highest_NQR_line_MHz": 0.893}, "O39": {"Vzz_1e21_V_per_m2": 5.23, "asymmetry": 0.66, "isotope": "17O", "quadrupole_coupling_size_MHz": 3.24, "highest_NQR_line_MHz": 0.906}, "O40": {"Vzz_1e21_V_per_m2": 5.29, "asymmetry": 0.37, "isotope": "17O", "quadrupole_coupling_size_MHz": 3.28, "highest_NQR_line_MHz": 0.958}, "O41": {"Vzz_1e21_V_per_m2": 3.2, "asymmetry": 0.62, "isotope": "17O", "quadrupole_coupling_size_MHz": 1.98, "highest_NQR_line_MHz": 0.559}, "O42": {"Vzz_1e21_V_per_m2": 5.8, "asymmetry": 0.59, "isotope": "17O", "quadrupole_coupling_size_MHz": 3.59, "highest_NQR_line_MHz": 1.02}}}, "structure": {"cell": {"a": 9.464, "b": 9.49, "c": 9.509, "alpha": 94.72, "beta": 94.4, "gamma": 94.84}, "sites": [["Ca", "1a", 0, 0, 0], ["Ca", "1a", 0.0021, 0.4243, 0.5751], ["Ca", "1a", 0.2456, 0.0888, 0.6752], ["Ca", "1a", 0.3199, 0.768, 0.9031], ["Ca", "1a", 0.3378, 0.3413, 0.3252], ["Ca", "1a", 0.5711, 0.4226, 0.0058], ["Ca", "1a", 0.6581, 0.1021, 0.2461], ["Ca", "1a", 0.6821, 0.6664, 0.6537], ["Ca", "1a", 0.9142, 0.747, 0.3391], ["Ga", "1a", 0.1821, 0.6058, 0.172], ["Ga", "1a", 0.1938, 0.371, 0.9404], ["Ga", "1a", 0.274, 0.7068, 0.5257], ["Ga", "1a", 0.284, 0.9559, 0.2718], ["Ga", "1a", 0.5208, 0.6963, 0.2829], ["Ga", "1a", 0.6074, 0.0319, 0.8651], ["Ga", "1a", 0.6095, 0.2871, 0.6055], ["Ga", "1a", 0.8642, 0.0314, 0.6088], ["Ga", "1a", 0.9408, 0.6175, 0.9459], ["Ga", "1a", 0.947, 0.3679, 0.1923], ["Nb", "1a", 0.5297, 0.9507, 0.5309], ["Nb", "1a", 0.8568, 0.2832, 0.8584], ["Si", "1a", 0.0087, 0.7636, 0.6735], ["Si", "1a", 0.0498, 0.1269, 0.3731], ["Si", "1a", 0.3382, 0.1011, 0.0068], ["Si", "1a", 0.3751, 0.4713, 0.6982], ["Si", "1a", 0.6755, 0.4308, 0.3401], ["Si", "1a", 0.6987, 0.7985, 0.055], ["O", "1a", 0.0237, 0.2935, 0.3531], ["O", "1a", 0.0285, 0.1125, 0.5421], ["O", "1a", 0.0399, 0.3727, 0.8101], ["O", "1a", 0.0823, 0.6693, 0.5494], ["O", "1a", 0.1164, 0.8723, 0.7758], ["O", "1a", 0.133, 0.6359, 0.9812], ["O", "1a", 0.166, 0.7914, 0.2832], ["O", "1a", 0.2126, 0.4125, 0.1311], ["O", "1a", 0.2182, 0.176, 0.913], ["O", "1a", 0.2213, 0.1172, 0.3602], ["O", "1a", 0.243, 0.979, 0.0818], ["O", "1a", 0.2687, 0.3756, 0.5817], ["O", "1a", 0.3015, 0.6106, 0.3554], ["O", "1a", 0.324, 0.8979, 0.5476], ["O", "1a", 0.3567, 0.4417, 0.8635], ["O", "1a", 0.3581, 0.6413, 0.6874], ["O", "1a", 0.3902, 0.7152, 0.1316], ["O", "1a", 0.4129, 0.0064, 0.8854], ["O", "1a", 0.4456, 0.2041, 0.1157], ["O", "1a", 0.473, 0.9654, 0.3239], ["O", "1a", 0.4832, 0.1337, 0.6226], ["O", "1a", 0.5451, 0.4542, 0.6813], ["O", "1a", 0.5507, 0.5048, 0.2499], ["O", "1a", 0.5515, 0.7488, 0.4736], ["O", "1a", 0.5783, 0.6886, 0.9634], ["O", "1a", 0.5804, 0.3071, 0.4127], ["O", "1a", 0.6195, 0.9023, 0.7126], ["O", "1a", 0.6527, 0.224, 0.8806], ["O", "1a", 0.6813, 0.9664, 0.0322], ["O", "1a", 0.693, 0.7803, 0.2236], ["O", "1a", 0.7104, 0.0454, 0.4821], ["O", "1a", 0.7516, 0.3386, 0.2189], ["O", "1a", 0.7807, 0.5372, 0.4477], ["O", "1a", 0.8012, 0.3014, 0.6535], ["O", "1a", 0.8068, 0.4648, 0.9453], ["O", "1a", 0.8623, 0.7791, 0.0164], ["O", "1a", 0.8757, 0.0768, 0.8004], ["O", "1a", 0.8869, 0.8379, 0.579], ["O", "1a", 0.9156, 0.6434, 0.7502], ["O", "1a", 0.9479, 0.236, 0.0389], ["O", "1a", 0.9562, 0.0095, 0.2657], ["O", "1a", 0.9861, 0.5588, 0.2031]], "relaxed_in": "r²SCAN", "starting_structure": "a calculated one from the Materials Project"}, "ground_state": {"method": "r²SCAN", "program": "dft", "energy_above_hull_meV_per_atom": 47, "magnetic_order": "ferromagnetic", "kind_of_order_is_decided_in_this_method": false}, "notes_on_the_results": {"notes": ["By Löwdin's projections, Ga10's p orbital along the axis of Vzz holds 0.44 electrons, and the two across it 0.42 each on average; Ga2's p orbital along the axis of Vzz holds 0.44 electrons, and the two across it 0.42 each on average; Ga9's p orbital along the axis of Vzz holds 0.44 electrons, and the two across it 0.42 each on average. These counts move charge from anions to cations, so they compare only between sites with like neighbours, and to about 0.03 electron. In our tests an imbalance of under 0.2 electron followed the gradient poorly.", "Where the asymmetry is near 1, Vzz's sign and axis say little.", "The remaining notes are on the crystal's structure and ground state.", "The crystal's relaxation began in space group R3 with 69 atoms in the primitive cell, and didn't keep that symmetry.", "The magnetic order is undecided, since an order that lay near or below parallel spins in rougher runs has no final run on this structure."]}, "run_times": {"this_property": ["r²SCAN single point with electric field gradients (69 atoms, 4×4×4 k-mesh, spin-polarised): 16 min on 16 vCPUs (Intel Xeon).", "r²SCAN single point (69 atoms, 4×4×4 k-mesh, spin-polarised): 18 min on 16 vCPUs (Intel Xeon).", "Together these used 9.0 vCPU-hours."]}}